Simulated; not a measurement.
{"material": "amorphous Hf₆₂Sr₃₈ oxynitride with 20% N", "nominal_atomic_percent": {"Hf": 25.07, "N": 11.91, "O": 47.65, "Sr": 15.37}, "how_its_cells_were_made": "The learned potential PET-MAD-S 1.6 cooled 6 melts of about 100 atoms (starting temperature 4400 to 4500 K) at 98 to 99 K/ps, with its pressure corrected to DFT's, to 45% of their starting temperature, and then to 300 K in a few ps. VASP, in r²SCAN+rVV10 without spin, then relaxed each glass's atoms and volume at 0 K. Springs kept the hot anions from pairing. So fast a quench leaves more disorder than a real glass has, and the composition may really crystallise or unmix.", "cell": "Number 5 of 6. One cell's values scatter about the glass's.", "atoms_in_the_cell": {"Hf": 25, "N": 12, "O": 47, "Sr": 15}, "structure": {"method": "A learned potential's quench, last relaxed in r²SCAN+rVV10 by our DFT code.", "cubic_cell_side_angstrom": 11.384, "positions_angstrom": {"Hf": [[2.51, 3.99, 6.8], [5.98, 1.86, 4.47], [10.85, 3.94, 6.07], [7.18, 10.17, 5.29], [8.56, 1.44, 1.6], [8.51, 9.87, 11.06], [2.96, 5.3, 0.73], [2.66, 3.6, 3.66], [5.0, 2.41, 7.74], [4.22, 6.21, 8.61], [6.88, 8.02, 7.87], [9.91, 1.4, 4.67], [8.04, 7.42, 2.73], [2.82, 8.92, 2.34], [7.94, 1.73, 7.11], [2.92, 8.26, 10.8], [3.15, 2.81, 10.16], [1.4, 8.74, 7.9], [10.56, 5.39, 3.18], [9.4, 6.89, 6.33], [7.95, 5.0, 8.49], [8.09, 4.4, 4.66], [1.04, 10.74, 10.27], [0.43, 3.49, 1.15], [8.75, 4.87, 0.09]], "N": [[8.66, 6.96, 8.2], [1.58, 4.14, 11.04], [3.73, 4.1, 8.51], [8.48, 8.21, 0.83], [10.08, 3.48, 4.1], [6.06, 0.96, 6.52], [8.99, 4.73, 6.57], [9.5, 4.34, 9.73], [6.91, 3.17, 8.08], [3.79, 6.37, 10.59], [7.64, 0.09, 0.5], [4.58, 1.47, 9.42]], "O": [[4.1, 2.23, 3.9], [6.05, 6.14, 7.64], [3.65, 8.21, 3.97], [0.71, 4.09, 7.72], [2.46, 9.84, 6.69], [7.94, 6.49, 4.86], [1.75, 2.44, 2.23], [10.27, 2.04, 6.7], [5.82, 9.24, 6.46], [8.61, 0.83, 8.76], [5.06, 8.12, 9.03], [10.12, 7.35, 3.14], [5.97, 11.19, 4.01], [11.2, 8.17, 6.7], [10.44, 10.31, 10.76], [8.5, 5.19, 2.67], [8.82, 11.29, 5.79], [7.94, 3.18, 0.63], [9.6, 0.4, 2.96], [7.84, 9.14, 3.74], [6.83, 1.89, 2.61], [2.55, 6.93, 7.68], [6.25, 6.71, 2.28], [1.09, 4.87, 2.69], [0.95, 8.02, 9.87], [3.15, 5.09, 5.29], [1.63, 9.83, 0.56], [7.48, 9.36, 9.38], [1.31, 3.21, 5.24], [3.76, 4.94, 2.58], [2.69, 9.8, 9.43], [6.15, 4.03, 4.43], [4.26, 9.05, 0.7], [2.17, 7.22, 1.1], [3.26, 2.15, 6.66], [0.98, 9.0, 3.13], [1.54, 1.28, 10.18], [11.07, 5.84, 5.2], [3.2, 10.8, 2.74], [0.39, 10.55, 8.35], [10.47, 2.07, 0.73], [0.2, 0.31, 4.73], [7.97, 2.31, 5.09], [8.33, 8.72, 6.36], [10.59, 5.27, 1.02], [7.15, 5.49, 10.47], [4.23, 3.6, 0.21]], "Sr": [[4.73, 10.47, 8.39], [5.98, 4.17, 1.88], [1.73, 7.2, 5.05], [0.93, 0.21, 2.38], [3.89, 10.51, 4.98], [5.18, 6.37, 4.49], [10.36, 9.53, 4.36], [6.12, 7.52, 11.33], [6.9, 1.92, 10.26], [9.52, 10.06, 7.98], [10.57, 2.15, 9.47], [1.28, 0.76, 6.72], [0.28, 5.68, 9.47], [11.17, 8.08, 0.97], [5.32, 11.27, 1.68]]}}, "density": {"method": "The volume that VASP's r²SCAN+rVV10 gave after the learned potential's quench.", "known_error": "It was 4% from the measured density (root mean square) in 45 oxide glasses and dense films.", "g_per_cm3": 7.54}, "thermal_conductivity": {"method": "Calculated by the harmonic theory of Allen and Feldman, in r²SCAN+rVV10 without spin, by our plane-wave PAW DFT code. That relaxed the cell's atoms again at its volume, to 0.003 eV/Å, and found its force constants by perturbation theory, at 500 eV and Γ. They were interpolated to 4×4×4 wavevectors, with the long-ranged forces of the Born charges. A mode's diffusivity sums its couplings to the others by the heat flux, and we gave that sum's delta function a Gaussian's standard deviation of 0.96 meV, which is four spacings of the lower half of the modes. The modes have Bose–Einstein statistics, and the structure is frozen at every temperature. Anharmonicity, the long free paths of sound waves, any electrons' heat and a film's interfaces are left out.", "known_error": "It usually reads low, and it failed its check on films. For about 55 bulk oxide glasses at room temperature, it gave a median 0.8 of the measured value, and 0.65 to 1.1 for eight in ten. About a quarter of those were measured as diffusivities, which we multiplied by our own heat capacities. For 19 oxide and nitride films the median was 0.8 too, but that range was 0.5 to 1.6, and it predicted the changes between one laboratory's films no better than assuming none. In–Zn and In–Ga–Zn oxides read 0.45 to 0.75, and no oxide of Hf or Zr could be checked. Other temperatures are nearly unchecked, and the cold values can be much lower still, as Si₃N₄'s was at 100 K.", "at_300_k_w_per_m_k": 0.658, "along_x_y_and_z_at_300_k_w_per_m_k": [0.692, 0.647, 0.635], "by_temperature_w_per_m_k": {"100 K": 0.373, "150 K": 0.483, "200 K": 0.562, "250 K": 0.619, "300 K": 0.658, "400 K": 0.707, "500 K": 0.733, "600 K": 0.749}}, "dielectric_response": {"method": "Perturbation theory in r²SCAN+rVV10 by our DFT code, on a shifted 2×2×2 mesh, with the ions' part from the harmonic modes at Γ. One soft mode can dominate that part in a cell.", "known_error": "These weren't themselves checked against measurements. In 356 oxide cells both constants were a median 2% above those of a method in VASP, whose static constant erred by about 25% against measured oxides. That one was 1.6 to 1.8 times too high for five of nine films with much La or Zr, and only 0.4 to 0.6 of the four highest measured constants, those of Nb₂O₅, SrTa₂O₆, LaLuO₃ and a bismuth borate.", "electronic_dielectric_constant": 4.24, "static_dielectric_constant": 16.7, "mean_born_charges_e": {"Hf": 4.42, "N": -2.95, "O": -2.42, "Sr": 2.57}}, "run_times": ["r²SCAN+rVV10 relaxation, perturbation theory with a field and Allen–Feldman sums in our DFT code (99 atoms): 877 s on 16 vCPUs (AMD EPYC)."]}